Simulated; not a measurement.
{"formula": "In2BiSb", "space_group": "P-4m2", "property": "optical response and colour of a metal", "method": {"name": "r²SCAN+rVV10", "program": "dft", "known_error": "In our tests on 21 metals, its reflectance near 633 nm missed the measured one by 4 percentage points in the median, but by 19 to 28 in copper, TiN and AuAl₂, and in an earlier test by 38 in VN."}, "notes": ["The spectrum is that of independent particles, without local fields or spin–orbit coupling. The free electrons' damping isn't calculated, but taken as 0.1 eV. The transitions between bands are smeared by 0.1 eV, and their lifetimes, which would smooth peaks and dips, are left out.", "A reflectance is a flat surface's at normal incidence, and the colour is that of its mirror reflection in daylight. They and ε are means over polarisations. The film is free-standing and has that mean ε, and the sunlight is AM1.5G. The sphere is far smaller than the wavelength, and a value for a range is a mean over photon energy. The dip is the lowest clear local minimum from 390 to 750 nm, and its place is only rough."], "caution": "Some of these results are doubtful; see the notes after them.", "structure": {"cell": {"a": 4.675, "c": 6.628}, "sites": [["In", "2g", 0, 0.5, 0.2566], ["Bi", "1a", 0, 0, 0], ["Sb", "1c", 0.5, 0.5, 0.5]], "relaxed_in": "r²SCAN+rVV10", "starting_structure": "a calculated one from the Alexandria database"}, "values": {"unscreened_plasma_energy_of_free_electrons_eV": null, "polarisation_of_plasmon_and_onset": "none, as they are those of the mean ε", "lowest_plasmon_eV": null, "interband_onset_eV": null, "reflectance_percent": {"450 nm": 36, "550 nm": 39, "633 nm": 42, "650 nm": 42}, "permittivity_at_633_nm": {"ε1": 7.8, "ε2": 14}, "dip_in_reflectance": {"wavelength_nm": 450, "reflectance_percent": 36}, "interband_ε2": {"0.5 eV": 4.5, "0.75 eV": 5.0, "1 eV": 6.7, "1.25 eV": 15, "1.5 eV": 20, "2 eV": 13, "3 eV": 10, "5 eV": 8.9}, "colour_CIELAB": {"L*": 69, "a*": 2, "b*": 3, "C*": 4}, "sunlight_absorbed_by_an_opaque_piece_percent": 57, "daylight_through_a_10_nm_film_percent": 35, "width_of_hyperbolic_range_eV": 0.0, "absorption_of_a_small_sphere_in_water_um2_per_um3": {"400 to 700 nm": 11, "700 to 1350 nm": 3.4}, "mean_interband_ε2_from_800_to_2500_nm": 10}, "ground_state": {"method": "r²SCAN+rVV10", "program": "dft", "energy_above_hull_meV_per_atom": 4, "magnetic_order": "none"}, "notes_on_the_results": {"notes": ["In this method it is a semimetal, whose few free carriers depend on how the Fermi level is smeared. Their plasma energy comes out about 0.3 eV (0.3 across c and 0.2 along c), which is too rough to count as a value, and the plasmon gets none either.", "Up to 8 eV, the mean ε₂ of the transitions between bands has local peaks of 21 at 1.4 eV and 26 at 3.5 eV. It is already over 1 at 0.3 eV, the lowest energy that is looked at, so no onset is given.", "Between 0.5 and 5 eV, a small sphere of it in water absorbs with its most prominent peak at 2.60 eV, where its cross-section for each volume is 12 μm² per μm³ and ε is 7.8 + 10i for the polarisation that absorbs most. By 5 eV that cross-section has risen further, to 60. The sphere's plasmon needs ε₁ near −3.5 and a small ε₂.", "From 3.52 eV to 3.63 eV, ε₁ is negative for one polarisation and positive for another. But to count as hyperbolic it has to be larger in size than ε₂ in both, and no such range is 0.05 eV wide. Within that stretch it comes nearest at 3.57 eV, where ε is 4.0 + 25i across c and −4.4 + 25i along c.", "The remaining notes are on the crystal's structure and ground state.", "The ground state's bands, in r²SCAN+rVV10, touch or overlap only slightly, and that functional can close a real gap."]}, "run_times": {"this_property": ["r²SCAN+rVV10 single point with independent-particle optics (4 atoms, 392 k-points, 39 empty bands): 10 min on 4 vCPUs (AMD EPYC)."]}}